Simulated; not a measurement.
{"formula": "Eu2CrH6", "space_group": "Fm-3m", "property": "band gap", "method": {"name": "HSE06, without phonons or spin–orbit coupling", "program": "dft", "known_error": "In our tests HSE06 and r²SCAN disagreed on which magnets are half-metals, as on Co₂MnSi and Co₂FeSi, and we have no test of one spin's gap against measurement."}, "notes": ["The run keeps the crystal's symmetry, so it could miss a gap that needs orbitals or charges to order.", "HSE06 exaggerates a metal's splitting of the spins, and can make a half-metal of one that really has no such gap, or no moments.", "The remaining notes are on the crystal's structure and ground state.", "r²SCAN can make the volume of a compound of divalent Eu 5% too small.", "r²SCAN can give a metal moments that are too large, or that the real one lacks, and can choose the wrong order.", "r²SCAN puts the magnetic metals Cr, Fe and Co too low in energy beside many of their compounds, so this crystal's energy above the hull may be too high."], "caution": "The crystal's structure or ground state is in some doubt; see the notes after the results.", "structure": {"cell": {"a": 7.393}, "sites": [["Eu", "8c", 0.25, 0.25, 0.25], ["Cr", "4a", 0, 0, 0], ["H", "24e", 0.234, 0, 0]], "relaxed_in": "r²SCAN", "starting_structure": "a calculated one, made by putting other elements into a structure from the Materials Project or the Crystallography Open Database and relaxing it with the learned potential PET-OMat"}, "values": {"band_gap_eV": 0.0, "gap_of_one_spin_eV": 4.47}, "ground_state": {"method": "r²SCAN", "program": "dft", "energy_above_hull_meV_per_atom": 5, "band_gap_eV": 0.0, "magnetic_order": "ferrimagnetic"}, "notes_on_the_results": {"notes": ["It is a half-metal in HSE06: the minority spin has a gap of 4.47 eV, with the Fermi level about 4.1 eV above the gap's lower edge.", "In r²SCAN it is a half-metal too.", "The remaining notes are on the crystal's structure and ground state.", "r²SCAN puts europium's filled 4f states too high, which often closes a gap, and then makes its magnetic order unreliable. In that functional the crystal's electrons nearly fill whole bands, so the real one may well be a semiconductor."]}, "run_times": {"this_property": ["HSE06 single point with band energies, 2 runs (9 atoms, 5×5×5 k-mesh, bands at 5 k-points, spin-polarised): 14 to 48 s each on 16 vCPUs (Intel Xeon).", "PBEsol+U single point, 6 runs (9 atoms, 3×3×3 k-mesh, spin-polarised): 5 s each on 4 vCPUs (Intel Xeon), summing to 30 s.", "PBEsol+U search for the lowest filling of the orbitals (9 atoms, 3×3×3 k-mesh, spin-polarised, light settings): 4 s on 4 vCPUs (Intel Xeon).", "Together these used 19 vCPU-minutes."]}}